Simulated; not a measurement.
{"formula": "CsEu2F7", "space_group": "C2/m", "property": "band gap", "method": {"name": "HSE06, without phonons or spin–orbit coupling", "program": "dft", "known_error": "We have no test on trivalent europium, whose empty 4f level may set the gap, and in our tests on three chalcogenides of divalent europium, whose gaps start from 4f levels, HSE06 was 1 to 1.5 eV narrower than the measured gap."}, "notes": ["HSE06 with spin–orbit coupling isn't set up here for magnets.", "Spin–orbit coupling, which is left out, splits a partly filled f shell, and may change this gap markedly.", "Coordinates of k are in the reciprocal axes of the conventional cell.", "The remaining notes are on the crystal's structure and ground state.", "r²SCAN puts Eu's filled 4f levels too high, which narrows the gap of a compound of divalent Eu or closes it, and its volume can be 5% too small. It also binds trivalent Eu too weakly, by about 0.6 eV for each Eu atom beyond its usual error, in our test against measurement.", "r²SCAN can choose the wrong magnetic order, or give one to a crystal that really has none."], "caution": "The crystal's structure or ground state is in some doubt; see the notes after the results.", "structure": {"cell": {"a": 13.603, "b": 8.956, "c": 6.883, "beta": 117.2}, "sites": [["Cs", "4i", 0.2313, 0, 0.4654], ["Eu", "8j", 0.0947, 0.2498, 0.8073], ["F", "4g", 0, 0.2071, 0], ["F", "4i", 0.0919, 0, 0.7675], ["F", "4i", 0.3965, 0, 0.1928], ["F", "8j", 0.084, 0.2649, 0.4608], ["F", "8j", 0.2285, 0.2732, 0.1605]], "relaxed_in": "r²SCAN", "starting_structure": "a calculated one, made by putting other elements into a structure from the Materials Project or the Crystallography Open Database and relaxing it with the learned potential PET-OMat"}, "values": {"band_gap_eV": 5.11, "gap_type": "direct", "valence_top_at": "Γ", "conduction_bottom_at": "Γ", "least_direct_gap_eV": 5.11, "band_gap_with_spin_orbit_eV": null}, "ground_state": {"method": "r²SCAN", "program": "dft", "energy_above_hull_meV_per_atom": null, "band_gap_eV": 0.74, "magnetic_order": "ferromagnetic", "kind_of_order_is_decided_in_this_method": false}, "notes_on_the_results": {"notes": ["Both edges belong to the majority spin.", "The conduction bands are as low at the zone-boundary point k = (0, 0, 0.5), to within 0.01 eV.", "The remaining notes are on the crystal's structure and ground state.", "The crystal's relaxation began in space group Cmmm with 10 atoms in the primitive cell, and didn't keep that symmetry.", "Its Eu has a moment of about 6 μB, which marks it as trivalent, or nearly so. The real trivalent ion has no moment in its ground state, since its orbital moment, which is left out here, cancels its spin. r²SCAN also puts its one empty majority-spin 4f level at or just above the Fermi level, which closes any real gap or makes it far too narrow.", "The magnetic order is undecided, since the lowest states are too close to rank with confidence.", "The f electrons can settle in several states here, and a plain start needn't reach the lowest. So after a first relaxation and search of the magnetic orders, the DFT code searched for it, on coarse settings and with no symmetry imposed. The r²SCAN structure and order were then found again, starting from that search's orbitals. A lower state may still exist, as in a larger cell. The crystal isn't compared with competing phases, since their orbitals weren't searched in that way."]}, "run_times": {"this_property": ["HSE06 single point with band energies, 3 runs (20 atoms, 3×3×3 k-mesh, bands at 7 k-points, spin-polarised): 18 to 27 min each on 16 vCPUs (Intel Xeon), summing to 64 min.", "PBEsol+U single point (20 atoms, 9 k-points, spin-polarised): 48 s on 4 vCPUs (Intel Xeon).", "PBEsol+U single point (20 atoms, 9 k-points, spin-polarised): 11 s on 16 vCPUs (Intel Xeon).", "PBEsol+U search for the lowest filling of the orbitals (20 atoms, 9 k-points, spin-polarised, light settings): 2.7 min on 4 vCPUs (Intel Xeon).", "Together these used 17 vCPU-hours."]}}